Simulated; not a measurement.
{"material": "amorphous Ge₃₅Se₃₆Te₂₉", "nominal_atomic_percent": {"Ge": 35.0, "Se": 36.0, "Te": 29.0}, "how_its_cells_were_made": "A learned potential (a NEP) cooled 6 melts of about 100 atoms (starting temperature 1200 K) at 0.7 K/ps, under 0.3 GPa, and another, PET-MAD, annealed them. VASP, in r²SCAN+rVV10 without spin, then relaxed each glass's atoms and volume at 0 K. The melts were cooled under a load, which was chosen to bring six trial glasses near their measured densities. So fast a quench leaves more disorder than a real glass has, and the composition may really crystallise or unmix.", "cell": "Number 5 of 6. One cell's values scatter about the glass's.", "atoms_in_the_cell": {"Ge": 35, "Se": 36, "Te": 29}, "structure": {"method": "A learned potential's quench, last relaxed in r²SCAN+rVV10 by our DFT code.", "cubic_cell_side_angstrom": 14.65, "positions_angstrom": {"Ge": [[0.12, 7.27, 9.85], [7.48, 8.35, 0.54], [1.51, 4.54, 3.21], [11.62, 11.83, 1.48], [3.78, 0.52, 8.93], [8.88, 10.79, 3.58], [3.05, 9.23, 8.59], [6.76, 14.14, 4.7], [3.99, 9.33, 12.61], [10.75, 3.01, 13.44], [10.03, 14.23, 13.91], [1.47, 1.84, 10.98], [5.95, 2.93, 4.94], [0.31, 14.65, 7.7], [6.17, 11.11, 7.09], [0.91, 2.4, 5.76], [0.93, 1.0, 2.18], [6.7, 5.34, 2.07], [0.86, 12.27, 2.96], [9.54, 13.06, 7.3], [3.39, 6.4, 11.97], [10.27, 6.64, 12.84], [2.4, 3.69, 14.15], [7.93, 1.79, 7.27], [3.45, 10.33, 4.31], [13.45, 3.35, 13.29], [12.47, 13.24, 9.77], [7.85, 0.51, 11.15], [9.06, 4.12, 9.96], [12.12, 7.35, 7.59], [3.1, 11.07, 0.62], [4.78, 11.97, 10.34], [8.29, 3.71, 13.51], [11.22, 13.66, 3.21], [12.13, 9.32, 11.01]], "Se": [[3.13, 2.79, 9.65], [13.64, 7.73, 11.92], [1.38, 11.28, 5.04], [10.59, 11.95, 13.97], [2.07, 1.38, 13.37], [1.98, 5.81, 10.13], [14.01, 2.81, 10.97], [10.79, 9.81, 2.51], [5.16, 10.81, 14.08], [11.35, 9.27, 8.77], [3.21, 3.61, 1.77], [6.7, 10.78, 10.33], [7.22, 3.09, 11.31], [8.0, 6.13, 13.23], [5.71, 5.18, 4.24], [10.14, 12.46, 9.49], [2.36, 7.84, 13.55], [2.87, 13.08, 1.91], [13.05, 11.46, 11.4], [5.41, 11.7, 4.68], [5.22, 7.81, 11.31], [4.26, 4.38, 12.85], [5.43, 6.94, 0.93], [3.15, 9.28, 2.17], [8.18, 1.9, 4.85], [2.37, 4.24, 5.47], [2.76, 10.87, 11.28], [14.12, 14.08, 3.47], [13.33, 5.7, 8.76], [11.81, 6.58, 0.01], [14.05, 2.24, 7.58], [10.08, 8.9, 12.21], [1.41, 14.28, 9.9], [0.47, 4.97, 14.07], [10.97, 4.69, 11.48], [2.06, 0.35, 6.09]], "Te": [[3.47, 8.22, 5.95], [8.53, 13.13, 2.51], [14.02, 0.89, 14.51], [10.73, 4.7, 1.34], [14.09, 2.89, 3.55], [13.62, 12.5, 7.34], [6.9, 2.96, 0.99], [6.93, 9.1, 3.12], [7.07, 13.98, 7.73], [0.99, 11.2, 13.64], [8.9, 6.8, 2.48], [10.86, 0.27, 6.13], [5.78, 3.27, 7.54], [4.8, 14.34, 11.36], [12.82, 6.71, 3.72], [14.16, 10.59, 1.36], [13.7, 8.41, 5.82], [4.67, 1.0, 3.85], [8.52, 6.55, 9.1], [3.59, 11.85, 7.91], [7.46, 14.57, 13.79], [10.26, 2.34, 8.29], [0.65, 6.92, 2.66], [9.39, 10.7, 6.17], [0.36, 9.54, 8.6], [10.75, 0.79, 11.73], [6.01, 8.4, 6.92], [9.84, 6.33, 6.72], [11.32, 0.92, 1.23]]}}, "density": {"method": "The volume that VASP's r²SCAN+rVV10 gave after the learned potential's quench.", "known_error": "It was about 4% under the measured density in 32 chalcogenide glasses and films.", "g_per_cm3": 4.8}, "thermal_conductivity": {"method": "Calculated by the harmonic theory of Allen and Feldman, in r²SCAN+rVV10 without spin, by our plane-wave PAW DFT code. That relaxed the cell's atoms again at its volume, to 0.003 eV/Å, and found its force constants by perturbation theory, at 300 eV and Γ. They were interpolated to 4×4×4 wavevectors, with the long-ranged forces of the Born charges. A mode's diffusivity sums its couplings to the others by the heat flux, and we gave that sum's delta function a Gaussian's standard deviation of 0.35 meV, which is four spacings of the lower half of the modes. The modes have Bose–Einstein statistics, and the structure is frozen at every temperature. Anharmonicity, the long free paths of sound waves, any electrons' heat and a film's interfaces are left out.", "known_error": "It usually reads low, and it failed its check on changes. For about 35 chalcogenide glasses and films at room temperature, it gave a median of about 0.75 of the measured value, and 0.6 to 1.15 for eight in ten. Most bulk selenides read about 0.7, as did Ge₂Sb₂Te₅, the best-measured film, while one laboratory's films and two Te-rich glasses mostly read high. It followed the changes among bulk Ge–Ga–Se glasses, but among like tellurides it did worse than assuming none. Other temperatures are unchecked, and many such glasses soften or crystallise below 600 K.", "at_300_k_w_per_m_k": 0.144, "along_x_y_and_z_at_300_k_w_per_m_k": [0.124, 0.138, 0.171], "by_temperature_w_per_m_k": {"100 K": 0.133, "150 K": 0.14, "200 K": 0.142, "250 K": 0.144, "300 K": 0.144, "400 K": 0.145, "500 K": 0.146, "600 K": 0.146}}, "dielectric_response": {"method": "Perturbation theory in r²SCAN+rVV10 by our DFT code, on one shifted k-point, with the ions' part from the harmonic modes at Γ. One soft mode can dominate that part in a cell.", "known_error": "These weren't checked against measurements, and defect levels in a quenched cell's gap can inflate them. In 99 chalcogenide cells the electronic constant was a median 6% above that of a method in VASP, and the static one 9%. In this cell, the program warned that the k-points may be too few for this response.", "electronic_dielectric_constant": 11.2, "static_dielectric_constant": 24.0, "mean_born_charges_e": {"Ge": 2.29, "Se": -1.57, "Te": -0.82}}, "run_times": ["r²SCAN+rVV10 relaxation, perturbation theory with a field and Allen–Feldman sums in our DFT code (100 atoms): 1,157 s on 16 vCPUs (AMD EPYC)."]}